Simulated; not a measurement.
{"material": "Sb(0001) on Ta₂O₅(100) (B-type pentoxide structure)", "family": "metal films on oxides and halides", "design": {"metal": "Sb(0001)", "substrate": "Ta2O5(100)"}, "interface": "Sb(0001) on Ta₂O₅(100) (B-type pentoxide structure)", "metal_structure": "α-arsenic", "model": "A clean film on a clean face, at 0 K. It is strained to a common cell with at least six of its atoms to a layer, and never to a smaller one or a multiple of that, even where the two lattices match, so it usually meets the face at many different sites. The work of adhesion is the work to part them, or twice the metal's surface energy if that is less. The contact angle follows from it by the Young–Dupré equation.", "method": "r²SCAN+rVV10 with PAW at 450 eV, in the DFT code. The learned potential PET-MAD searched for the face's reconstruction and the film's placing, and DFT relaxed the lowest that it found, with the ceramic's lower half held and the film's outer layers rigid. There is no dipole correction. The metal's surface energy is for the film's own strain, by r²SCAN+rVV10, with its own PAW datasets and a smooth cutoff centred on 300 eV. The crystal was strained in the plane as the film is, and its planes' spacing was relaxed. A slab of eight such planes, with one cell in the plane and so no room to reconstruct, was relaxed along its normal, and counted from that crystal. Left free, its planes had moved sideways by under 0.5 Å. With no strain that method gives 0.29 J/m², against 0.30 at 450 eV in the DFT code. Each material's crystal, the ceramic's surface energy and an insulator's band edges were calculated once beforehand, and aren't among this design's timed runs. The crystals and edges are from the DFT code, and a surface energy whose method isn't given above is from the DFT code.", "check_against_measurements": {"summary": "The work of adhesion was compared with published wetting, mostly read at second hand (Harding 1970, Ogino 1973, Li 1992, Gladkikh 2015, and others). Nearly all is of liquid drops, whose works were divided by 0.78, the median ratio of the liquids' measured tensions to the calculated surface energies. On 46 pairs, changes were 0.73 J/m² off, against 0.84 for predicting none, but changes of substrate alone were no better than predicting none, and Fe, Co and Ni on silica came out about 1 J/m² too low. So the least change is supported only for a change of metal. A single contact angle, fitted to all pairs, does better, at 0.60. Pairs that reacted in the laboratory were left out, though some are allowed here, such as Ti on MgO. The angle was not scored, and the height and the barrier are unchecked. Three pairs that were found later, on Y₂O₃ and BaTiO₃, were missed by 0.4 to 0.6 J/m², and leave those figures nearly as they are. Only 16 of the listed crystals were compared, so the rest are unchecked, as are films of Sb, Bi and compounds.", "properties": {"work of adhesion": {"bar": "missed, with an error in a change of 0.73 J/m² where at most 0.45 was allowed, and 73% of signs right where 80% were needed", "least_change_taken_as_resolved": "0.8 J/m²"}}, "failed": {"a work of adhesion's change between two substrates": "an error in a change of 0.68 J/m², against a bar of 0.45 and 0.60 for predicting no change"}}, "warnings": ["A barrier below about 1 eV may be no barrier at all, since r²SCAN's Fermi level stops near its own conduction edge, which lies up to 0.8 eV below HSE06's.", "There is no Hubbard U, and no spin unless the metal is a magnet, so electrons that pass to the oxide's cations are poorly described."], "caution": "Some of these results are doubtful; see the notes after them.", "work_of_adhesion_J_per_m2": 0.31, "work_to_part_J_per_m2": 0.31, "work_to_part_before_sides_relax_J_per_m2": 0.33, "work_to_part_by_PET_MAD_J_per_m2": 0.16, "given_back_as_sides_relax_J_per_m2": {"film": 0.01, "ceramic": 0.01}, "contact_angle_degrees": 72, "metal_surface_energy_J_per_m2": 0.24, "ceramic_surface_energy_mean_of_both_faces_J_per_m2": 1.26, "first_layer_above_highest_ceramic_atom_angstrom": 2.9, "first_layer_to_nearest_ceramic_atom": {"Sb–O": {"least_angstrom": 3.24, "mean_angstrom": 3.43, "film_atoms": 7, "film_atoms_near_the_least": 5, "near_means_within_angstrom": 0.35}, "Sb–Ta": {"least_angstrom": 3.69, "mean_angstrom": 3.94, "film_atoms": 7, "film_atoms_near_the_least": 4, "near_means_within_angstrom": 0.35}}, "in_the_top_angstrom_of_a_cell_of_the_bare_face": "4 O and 2 Ta", "area_angstrom2": 106.8, "film_principal_strains": [-0.0227, -0.0372], "angle_as_laid_between_film_shortest_in_plane_bond_and_face_shortest_repeat_degrees": 10.7, "k_mesh": [3, 3, 1], "electron_barrier_with_HSE06_edges_eV": 0.49, "ceramic_HSE06_gap_on_its_mesh_eV": 4.79, "barrier_range_over_the_middle_atoms_eV": 0.14, "barrier_definition": "The bulk's HSE06 conduction edge, lined up on the electrostatic potential at the slab's middle atoms, less the slab's r²SCAN+rVV10 Fermi level. The range is the span of those atoms' line-ups. That span is between single sites of a thin, relaxed slab, and isn't the mean's error. In 173 test designs the innermost atoms alone moved the mean by at most about 0.25 eV.", "bulk_HSE06_and_r2SCAN_edges_seconds_on_16_CPUs": 100, "crystals": ["Ta₂O₅ is indexed in C2/c, with a = 12.782 Å, b = 4.846 Å, c = 5.512 Å, β = 104.2°, as DFT relaxed it. It started from the Crystallography Open Database's entry 1528678, of Nb2O5, which PET-MAD relaxed first.", "Sb is indexed in R-3m, with a = 4.328 Å, c = 11.344 Å, as DFT relaxed it. It started from the Crystallography Open Database's entry 9009655, which PET-MAD relaxed first."], "structure_relaxed_by_PET_MAD": {"cell_angstrom": [[0.0, 11.024, 0.0], [-9.691, -5.512, 0.0], [0.0, 0.0, 34.825]], "elements": ["O", "O", "O", "O", "O", "O", "O", "O", "Ta", "Ta", "Ta", "Ta", "Ta", "Ta", "Ta", "Ta", "O", "O", "O", "O", "O", "O", "O", "O", "O", "O", "O", "O", "O", "O", "O", "O", "O", "O", "O", "O", "O", "O", "O", "O", "Ta", "Ta", "Ta", "Ta", "Ta", "Ta", "Ta", "Ta", "O", "O", "O", "O", "O", "O", "O", "O", "O", "O", "O", "O", "O", "O", "O", "O", "Ta", "Ta", "Ta", "Ta", "Ta", "Ta", "Ta", "Ta", "O", "O", "O", "O", "O", "O", "O", "O", "O", "O", "O", "O", "O", "O", "O", "O", "O", "O", "O", "O", "O", "O", "O", "O", "Ta", "Ta", "Ta", "Ta", "Ta", "Ta", "Ta", "Ta", "O", "O", "O", "O", "O", "O", "O", "O", "Sb", "Sb", "Sb", "Sb", "Sb", "Sb", "Sb", "Sb", "Sb", "Sb", "Sb", "Sb", "Sb", "Sb", "Sb", "Sb", "Sb", "Sb", "Sb", "Sb", "Sb", "Sb", "Sb", "Sb", "Sb", "Sb", "Sb", "Sb", "Sb", "Sb", "Sb", "Sb", "Sb", "Sb", "Sb", "Sb", "Sb", "Sb", "Sb", "Sb", "Sb", "Sb"], "positions_angstrom": [[-4.699, 0.429, 5.5], [-4.699, 5.942, 5.5], [-9.545, -5.083, 5.5], [-9.545, 0.429, 5.5], [-0.143, 3.185, 5.5], [-0.143, 8.697, 5.5], [-4.989, -2.327, 5.5], [-4.989, 3.185, 5.5], [-3.766, 4.433, 6.303], [-3.766, -1.079, 6.303], [-8.612, -1.079, 6.303], [-8.612, 4.433, 6.303], [-1.078, 1.677, 6.302], [-1.078, 7.189, 6.302], [-5.924, 7.189, 6.302], [-5.924, 1.677, 6.302], [-2.555, 2.927, 6.341], [-2.555, 8.439, 6.341], [-7.401, -2.585, 6.341], [-7.401, 2.927, 6.341], [-2.287, 5.682, 6.339], [-2.287, 0.17, 6.339], [-7.133, 0.17, 6.339], [-7.133, 5.682, 6.339], [-4.359, 4.53, 8.094], [-4.359, -0.983, 8.094], [-9.205, -0.983, 8.094], [-9.205, 4.53, 8.094], [-0.487, 1.773, 8.094], [-0.487, 7.285, 8.094], [-5.333, 7.285, 8.094], [-5.333, 1.773, 8.094], [-2.145, 3.645, 9.439], [-2.145, 9.157, 9.439], [-6.991, -1.868, 9.439], [-6.991, 3.645, 9.439], [-2.701, 0.889, 9.439], [-2.701, 6.401, 9.439], [-7.547, 6.401, 9.439], [-7.547, 0.889, 9.439], [-1.196, 2.117, 9.828], [-1.196, 7.629, 9.828], [-6.042, -3.396, 9.828], [-6.042, 2.117, 9.828], [-3.649, 4.873, 9.827], [-3.649, -0.64, 9.827], [-8.495, -0.64, 9.827], [-8.495, 4.873, 9.827], [-0.35, 0.32, 10.637], [-0.35, 5.832, 10.637], [-5.196, 5.832, 10.637], [-5.196, 0.32, 10.637], [-4.496, 3.076, 10.637], [-4.496, -2.436, 10.637], [-9.341, -2.436, 10.637], [-9.341, 3.076, 10.637], [-2.078, 1.998, 11.767], [-2.077, 7.516, 11.766], [-6.923, -3.507, 11.769], [-6.921, 1.998, 11.764], [-2.769, 4.757, 11.76], [-2.769, -0.752, 11.771], [-7.615, -0.755, 11.77], [-7.613, 4.758, 11.761], [-1.217, 0.197, 12.558], [-1.22, 5.706, 12.544], [-6.064, 5.708, 12.545], [-6.064, 0.194, 12.553], [-3.63, 2.95, 12.543], [-3.623, 8.467, 12.561], [-8.469, -2.556, 12.566], [-8.475, 2.949, 12.542], [-0.281, 4.184, 12.962], [-0.279, 9.696, 12.96], [-5.127, -1.332, 12.963], [-5.124, 4.186, 12.963], [-4.566, 1.426, 12.964], [-4.565, 6.942, 12.96], [-9.41, -4.083, 12.958], [-9.413, 1.427, 12.961], [-2.922, 3.304, 14.293], [-2.926, 8.822, 14.322], [-7.801, -2.22, 14.341], [-7.76, 3.312, 14.288], [-1.893, 0.549, 14.325], [-1.939, 6.058, 14.29], [-6.773, 6.067, 14.295], [-6.768, 0.536, 14.308], [-4.687, 4.933, 16.108], [-4.693, -0.588, 16.087], [-9.53, -0.579, 16.092], [-9.547, 4.911, 16.12], [-0.136, 2.156, 16.178], [-0.153, 7.681, 16.03], [-4.972, 7.672, 16.069], [-5.014, 2.179, 16.075], [-3.508, 3.399, 16.073], [-3.498, 8.907, 16.111], [-8.35, -2.112, 16.137], [-8.346, 3.391, 16.067], [-1.334, 0.635, 16.118], [-1.337, 6.156, 16.065], [-6.178, 6.155, 16.073], [-6.181, 0.641, 16.089], [-2.605, 1.881, 16.895], [-2.556, 7.382, 16.93], [-7.381, -3.637, 16.935], [-7.449, 1.873, 16.899], [-2.247, 4.622, 16.882], [-2.27, -0.868, 16.95], [-7.097, -0.871, 16.941], [-7.099, 4.627, 16.881], [-7.515, 5.648, 19.881], [-8.905, 9.579, 19.796], [-11.605, 6.435, 19.89], [-14.422, 3.323, 19.79], [-10.263, 13.595, 19.815], [-13.06, 10.385, 19.847], [-6.068, 12.773, 19.838], [-9.788, 4.87, 21.491], [-11.18, 8.842, 21.418], [-13.943, 5.66, 21.407], [-7.03, 8.062, 21.376], [-12.569, 12.789, 21.361], [-5.642, 15.128, 21.46], [-8.41, 11.974, 21.332], [-5.151, 6.481, 24.033], [-6.536, 10.418, 24.033], [-9.305, 7.268, 24.033], [-12.074, 4.118, 24.033], [-7.92, 14.355, 24.033], [-10.689, 11.205, 24.033], [-13.458, 8.056, 24.033], [-7.459, 5.693, 25.543], [-8.843, 9.63, 25.543], [-11.612, 6.481, 25.543], [-14.381, 3.331, 25.543], [-10.228, 13.568, 25.543], [-12.997, 10.418, 25.543], [-6.074, 12.78, 25.543], [-9.766, 4.906, 27.814], [-11.151, 8.843, 27.814], [-13.92, 5.693, 27.814], [-6.997, 8.056, 27.814], [-12.535, 12.78, 27.814], [-5.613, 15.143, 27.814], [-8.382, 11.993, 27.814], [-5.151, 6.481, 29.325], [-6.536, 10.418, 29.325], [-9.305, 7.268, 29.325], [-12.074, 4.118, 29.325], [-7.92, 14.355, 29.325], [-10.689, 11.205, 29.325], [-13.458, 8.056, 29.325]]}, "structure_relaxed_by_DFT": {"cell_angstrom": [[0.0, 11.024, 0.0], [-9.691, -5.512, 0.0], [0.0, 0.0, 34.825]], "elements": ["O", "O", "O", "O", "O", "O", "O", "O", "Ta", "Ta", "Ta", "Ta", "Ta", "Ta", "Ta", "Ta", "O", "O", "O", "O", "O", "O", "O", "O", "O", "O", "O", "O", "O", "O", "O", "O", "O", "O", "O", "O", "O", "O", "O", "O", "Ta", "Ta", "Ta", "Ta", "Ta", "Ta", "Ta", "Ta", "O", "O", "O", "O", "O", "O", "O", "O", "O", "O", "O", "O", "O", "O", "O", "O", "Ta", "Ta", "Ta", "Ta", "Ta", "Ta", "Ta", "Ta", "O", "O", "O", "O", "O", "O", "O", "O", "O", "O", "O", "O", "O", "O", "O", "O", "O", "O", "O", "O", "O", "O", "O", "O", "Ta", "Ta", "Ta", "Ta", "Ta", "Ta", "Ta", "Ta", "O", "O", "O", "O", "O", "O", "O", "O", "Sb", "Sb", "Sb", "Sb", "Sb", "Sb", "Sb", "Sb", "Sb", "Sb", "Sb", "Sb", "Sb", "Sb", "Sb", "Sb", "Sb", "Sb", "Sb", "Sb", "Sb", "Sb", "Sb", "Sb", "Sb", "Sb", "Sb", "Sb", "Sb", "Sb", "Sb", "Sb", "Sb", "Sb", "Sb", "Sb", "Sb", "Sb", "Sb", "Sb", "Sb", "Sb"], "positions_angstrom": [[-4.699, 0.429, 5.5], [-4.699, 5.942, 5.5], [-9.545, -5.083, 5.5], [-9.545, 0.429, 5.5], [-0.143, 3.185, 5.5], [-0.143, 8.697, 5.5], [-4.989, -2.327, 5.5], [-4.989, 3.185, 5.5], [-3.766, 4.433, 6.303], [-3.766, -1.079, 6.303], [-8.612, -1.079, 6.303], [-8.612, 4.433, 6.303], [-1.078, 1.677, 6.302], [-1.078, 7.189, 6.302], [-5.924, 7.189, 6.302], [-5.924, 1.677, 6.302], [-2.555, 2.927, 6.341], [-2.555, 8.439, 6.341], [-7.401, -2.585, 6.341], [-7.401, 2.927, 6.341], [-2.287, 5.682, 6.339], [-2.287, 0.17, 6.339], [-7.133, 0.17, 6.339], [-7.133, 5.682, 6.339], [-4.359, 4.53, 8.094], [-4.359, -0.983, 8.094], [-9.205, -0.983, 8.094], [-9.205, 4.53, 8.094], [-0.487, 1.773, 8.094], [-0.487, 7.285, 8.094], [-5.333, 7.285, 8.094], [-5.333, 1.773, 8.094], [-2.145, 3.645, 9.439], [-2.145, 9.157, 9.439], [-6.991, -1.868, 9.439], [-6.991, 3.645, 9.439], [-2.701, 0.889, 9.439], [-2.701, 6.401, 9.439], [-7.547, 6.401, 9.439], [-7.547, 0.889, 9.439], [-1.196, 2.117, 9.828], [-1.196, 7.629, 9.828], [-6.042, -3.396, 9.828], [-6.042, 2.117, 9.828], [-3.649, 4.873, 9.827], [-3.649, -0.64, 9.827], [-8.495, -0.64, 9.827], [-8.495, 4.873, 9.827], [-0.35, 0.32, 10.637], [-0.35, 5.832, 10.637], [-5.196, 5.832, 10.637], [-5.196, 0.32, 10.637], [-4.496, 3.076, 10.637], [-4.496, -2.436, 10.637], [-9.341, -2.436, 10.637], [-9.341, 3.076, 10.637], [-2.077, 2.017, 11.752], [-2.076, 7.536, 11.748], [-6.922, -3.486, 11.754], [-6.921, 2.016, 11.747], [-2.773, 4.772, 11.741], [-2.772, -0.734, 11.758], [-7.62, -0.738, 11.757], [-7.617, 4.774, 11.742], [-1.225, 0.233, 12.571], [-1.227, 5.738, 12.544], [-6.072, 5.743, 12.55], [-6.072, 0.229, 12.562], [-3.626, 2.982, 12.55], [-3.618, 8.501, 12.571], [-8.461, -2.521, 12.583], [-8.472, 2.981, 12.546], [-0.283, 4.207, 12.947], [-0.279, 9.721, 12.947], [-5.13, -1.308, 12.948], [-5.125, 4.211, 12.947], [-4.57, 1.449, 12.951], [-4.57, 6.967, 12.946], [-9.414, -4.058, 12.945], [-9.418, 1.45, 12.947], [-2.932, 3.312, 14.293], [-2.938, 8.835, 14.325], [-7.821, -2.214, 14.356], [-7.756, 3.328, 14.278], [-1.89, 0.562, 14.332], [-1.971, 6.065, 14.27], [-6.793, 6.079, 14.284], [-6.775, 0.547, 14.308], [-4.69, 4.966, 16.078], [-4.707, -0.56, 16.049], [-9.531, -0.542, 16.047], [-9.56, 4.936, 16.1], [-0.166, 2.183, 16.197], [-0.193, 7.709, 15.924], [-4.999, 7.689, 16.021], [-5.056, 2.214, 16.054], [-3.528, 3.428, 16.076], [-3.532, 8.927, 16.119], [-8.375, -2.083, 16.166], [-8.376, 3.41, 16.053], [-1.359, 0.658, 16.144], [-1.359, 6.182, 16.044], [-6.205, 6.171, 16.07], [-6.202, 0.672, 16.1], [-2.658, 1.887, 16.875], [-2.585, 7.384, 16.904], [-7.404, -3.63, 16.923], [-7.517, 1.872, 16.87], [-2.234, 4.62, 16.843], [-2.283, -0.868, 16.936], [-7.096, -0.863, 16.934], [-7.1, 4.618, 16.842], [-7.486, 5.617, 19.923], [-8.908, 9.54, 19.765], [-11.548, 6.414, 19.909], [-14.385, 3.299, 19.744], [-10.209, 13.574, 19.798], [-13.079, 10.334, 19.866], [-6.019, 12.755, 19.838], [-9.763, 4.836, 21.518], [-11.161, 8.818, 21.423], [-13.905, 5.621, 21.386], [-6.998, 8.056, 21.348], [-12.544, 12.759, 21.322], [-5.634, 15.088, 21.504], [-8.378, 11.926, 21.297], [-5.146, 6.479, 23.968], [-6.531, 10.417, 23.968], [-9.3, 7.267, 23.968], [-12.069, 4.117, 23.968], [-7.915, 14.354, 23.968], [-10.684, 11.204, 23.968], [-13.453, 8.054, 23.968], [-7.454, 5.692, 25.479], [-8.838, 9.629, 25.479], [-11.607, 6.479, 25.479], [-14.376, 3.329, 25.479], [-10.223, 13.566, 25.479], [-12.992, 10.417, 25.479], [-6.069, 12.779, 25.479], [-9.761, 4.904, 27.75], [-11.146, 8.842, 27.75], [-13.915, 5.692, 27.75], [-6.992, 8.054, 27.75], [-12.53, 12.779, 27.75], [-5.608, 15.141, 27.75], [-8.377, 11.992, 27.75], [-5.146, 6.479, 29.26], [-6.531, 10.417, 29.26], [-9.3, 7.267, 29.26], [-12.069, 4.117, 29.26], [-7.915, 14.354, 29.26], [-10.684, 11.204, 29.26], [-13.453, 8.054, 29.26]]}, "notes_on_the_results": {"warnings": ["To fit the cell, the film's area is reduced by over 5%. The metal's surface energy is that strained film's. The comparison with measurements used unstrained ones, so it doesn't test this one.", "The work to part, the contact angle and any cap on the work of adhesion are the strained film's too. A thick film or a drop would shed the strain, and its values would need a less strained cell."]}, "run_times": ["search of a film's placings with PET-MAD (154 atoms): 79 s on 16 vCPUs (AMD EPYC).", "r²SCAN+rVV10 relaxation of a slab, 5 runs (42 to 154 atoms): 35 to 611 s each on 16 vCPUs (AMD EPYC, Intel Xeon).", "r²SCAN+rVV10 levels of a slab (154 atoms): 123 s on 16 vCPUs (AMD EPYC).", "r²SCAN+rVV10 relaxation of a metal's crystal and slab, 4 runs (8 atoms): 15 to 34 s each on 16 vCPUs (AMD EPYC, Intel Xeon)."]}